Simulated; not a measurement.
{"formula": "Rb7Au5O2", "space_group": "Immm", "property": "Seebeck coefficient against doping and temperature", "of": {"carriers": "holes"}, "method": {"name": "Boltzmann equation at a constant relaxation time, on r²SCAN's bands with spin–orbit coupling", "program": "The DFT code and BoltzTraP2 26.3.1", "known_error": "In our tests on 18 doped crystals with gaps under 1 eV in r²SCAN, it missed 76 measured coefficients by 24 μV/K in the median, and nine in ten by under 100. Our checks add no k-points between the lines that a note describes, so a value can occasionally be off by several times what they show, above all where many bands cross near an edge, as in a supercell."}, "notes": ["Each mass is that of one parabolic band with as many holes and the same conductivity or Seebeck coefficient. Those are of the holes alone, and count the undoped crystal's own among them.", "While one sign of carrier conducts, the coefficient depends on how the relaxation time changes with energy, and not on its length. The second set of values has scattering in proportion to the density of states, which in doped crystals missed measurements by more, nearly always falling short, and sometimes had the wrong sign.", "The highest power factor is sought among the dopings of 10¹⁷ to 10²¹ per cm³ that give the coefficient the carriers' own sign, and leave the Fermi level within 0.5 eV of the gap.", "Doping only moves the Fermi level in the static crystal's bands, which is crude at 10²¹ per cm³. Phonon drag and polarons are left out, and whether the crystal can be so doped or so heated isn't calculated.", "The remaining notes are on the crystal's structure and ground state.", "In an intermetallic compound, boride, carbide or silicide of a transition metal, the gap in r²SCAN can be too wide as well as too narrow.", "With spin–orbit coupling a gap in r²SCAN is usually too narrow, so it needn't be nearer the real one than the gap without."], "caution": "Some of these results are doubtful; see the notes after them.", "values": {"net_doping_per_cm3": [1e+18, 1e+19, 1e+20, 1e+21], "seebeck_coefficient_microvolt_per_K": {"300 K": [656, 458, 259, 61], "600 K": [340, 494, 299, 92], "900 K": [-430, -100, 306, 115]}, "seebeck_coefficient_with_scattering_by_density_of_states_microvolt_per_K": {"300 K": [639, 440, 242, 48], "600 K": [-614, 370, 285, 80], "900 K": [-413, -485, 85, 102]}, "seebeck_coefficient_by_axis_microvolt_per_K": {"a": {"300 K": [664, 465, 267, 65], "600 K": [544, 498, 300, 88], "900 K": [-350, 150, 312, 110]}, "b": {"300 K": [642, 444, 245, 53], "600 K": [184, 488, 297, 99], "900 K": [-453, -228, 301, 124]}, "c": {"300 K": [697, 498, 297, 74], "600 K": [-706, 355, 325, 121], "900 K": [-483, -566, 8, 154]}}, "conductivity_over_relaxation_time_1e18_per_ohm_m_s": {"300 K": [0.0058, 0.058, 0.57, 4.0], "600 K": [0.005, 0.038, 0.37, 2.7], "900 K": [0.13, 0.061, 0.26, 2.0]}, "conductivity_over_relaxation_time_by_axis_1e18_per_ohm_m_s": {"a": {"300 K": [0.011, 0.11, 1.1, 8.5], "600 K": [0.0085, 0.075, 0.74, 5.6], "900 K": [0.11, 0.082, 0.52, 4.0]}, "b": {"300 K": [0.0062, 0.061, 0.59, 3.5], "600 K": [0.0056, 0.037, 0.36, 2.6], "900 K": [0.2, 0.081, 0.26, 2.0]}, "c": {"300 K": [7.4e-05, 0.00075, 0.0076, 0.073], "600 K": [0.00082, 0.00069, 0.0061, 0.052], "900 K": [0.074, 0.022, 0.0071, 0.043]}}, "undoped_seebeck_coefficient_microvolt_per_K": {"600 K": -575, "900 K": -435}, "undoped_seebeck_coefficient_with_scattering_by_density_of_states_microvolt_per_K": {"600 K": -592, "900 K": -396}, "undoped_seebeck_coefficient_by_axis_microvolt_per_K": {"a": {"600 K": -457, "900 K": -382}, "b": {"600 K": -605, "900 K": -450}, "c": {"600 K": -648, "900 K": -467}}, "undoped_conductivity_over_relaxation_time_1e18_per_ohm_m_s": {"600 K": 0.0093, "900 K": 0.15}, "undoped_conductivity_over_relaxation_time_by_axis_1e18_per_ohm_m_s": {"a": {"600 K": 0.0075, "900 K": 0.13}, "b": {"600 K": 0.015, "900 K": 0.24}, "c": {"600 K": 0.0058, "900 K": 0.091}}, "undoped_carriers_of_each_sign_per_cm3": {"600 K": 1.3e+17, "900 K": 2.4e+18}, "fermi_level_below_the_valence_band_top_eV": {"300 K": [-0.15, -0.09, -0.03, 0.06], "600 K": [-0.35, -0.23, -0.11, 0.04], "900 K": [-0.47, -0.37, -0.2, 0.01]}, "conductivity_mass_in_electron_masses": {"300 K": [4.8, 4.8, 5.0, 7.0], "600 K": [7.5, 7.5, 7.7, 10], "900 K": [11, 11, 11, 14]}, "seebeck_mass_in_electron_masses": {"300 K": [3.5, 3.5, 3.4, 2.1], "600 K": [2.4, 2.4, 2.3, 1.6], "900 K": [1.9, 1.9, 1.9, 1.4]}, "highest_power_factor_over_relaxation_time_1e10_W_per_m_K2_s": {"300 K": 4.4, "600 K": 4.2, "900 K": 3.7}, "doping_at_that_power_factor_per_cm3": {"300 K": 2e+20, "600 K": 3e+20, "900 K": 4e+20}, "seebeck_coefficient_at_that_power_factor_microvolt_per_K": {"300 K": 186, "600 K": 198, "900 K": 198}, "gap_of_these_bands_eV": 0.71}, "structure": {"cell": {"a": 5.681, "b": 9.345, "c": 16.535}, "sites": [["Rb", "2a", 0, 0, 0], ["Rb", "4h", 0, 0.2108, 0.5], ["Rb", "8l", 0, 0.278, 0.1669], ["Au", "2d", 0.5, 0, 0.5], ["Au", "4i", 0, 0, 0.3079], ["Au", "4j", 0.5, 0, 0.1523], ["O", "4g", 0, 0.2849, 0]], "relaxed_in": "r²SCAN", "starting_structure": "a measured one from the Crystallography Open Database"}, "ground_state": {"method": "r²SCAN", "program": "dft", "energy_above_hull_meV_per_atom": 4, "magnetic_order": "none"}, "notes_on_the_results": {"notes": ["The undoped crystal's own electrons and holes change the coefficient by 10 μV/K or more up to 10¹⁸ per cm³ at 600 K and up to 10²⁰ at 900 K, and the second set's often at heavier doping and lower temperature too. Those values, of which some even have their sign reversed, hang on the gap, and on giving electrons and holes the same relaxation time. r²SCAN usually makes a gap too narrow.", "The bands have a gap of 0.71 eV, against a gap of 0.83 eV without spin–orbit coupling.", "Within 0.3 eV of their top, the valence bands have maxima at the zone-boundary point k = (0, 0.5, 0.5) (one valley) and at the zone-boundary point k = (0, 0.5, 0.5) (one valley, 0.27 eV lower). Here k is in the reciprocal axes of the conventional cell. Valleys with a barrier of under 15 meV between them count as one. Where two bands cross, the interpolation can make the crossing look like a valley.", "The sums count the calculated bands' states within 1.2 eV of the band edges, with BoltzTraP2's limit on the Fermi function's argument (fd._FD_XMAX) set to 60. For the second set, our script finds the mean squared velocity at each energy in bins of 0.005 meV, on up to eight randomly shifted k-meshes.", "BoltzTraP2 interpolated the bands from 232 k-points that symmetry leaves distinct, and misses further points near the edges by about 1 meV. The crystal's lattice planes lie up to 8.3 Å apart, so each k-point near a band edge was put on a line of 16 across the zone, at right angles to those planes. As a check, the sums were repeated with lines of half as many, and with a Fourier series that is smoother from one line to the next, each time with other random shifts. That changes the given tables of Seebeck coefficients and conductivities by 1% or less, with a coefficient's size taken as at least 86 μV/K and at most 500.", "The undoped values hang on the gap, and the coefficient above all on the assumption that electrons and holes have the same relaxation time. At 300 K so few carriers cross the gap that they aren't given.", "The values without an axis are for grains of all orientations side by side. It can conduct under 5% as well along c as it does at best, so the coefficient there is of little use, and a few carriers of the other sign can set it."]}, "run_times": {"this_property": ["r²SCAN+SOC single point with band energies, 3 runs (14 atoms, 45 k-points): from 26 s (bands at 33 k-points) to 43 s (bands at 76 k-points) on 16 vCPUs (AMD EPYC), summing to 96 s.", "r²SCAN+SOC single point with band energies (14 atoms, 45 k-points, bands at 144 k-points): 98 s on 16 vCPUs (Intel Xeon).", "BoltzTraP2, band interpolation and Boltzmann transport, 3 runs (14 atoms, 7 bands): from 8 s (232 irreducible k-points) to 12 s (172 irreducible k-points) on 4 vCPUs (AMD EPYC), summing to 29 s.", "BoltzTraP2, band interpolation and search for valleys (14 atoms, 7 bands, 94 irreducible k-points): 2 s on 4 vCPUs (Intel Xeon).", "Together these used 54 vCPU-minutes."]}}